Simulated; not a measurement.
{"formula": "Co2GaGe2", "space_group": "C2/c", "property": "orbital make-up of the electronic states", "method": {"name": "r²SCAN, with Löwdin's projections of the states", "program": "our DFT code", "known_error": "In our tests on 61 crystals, our DFT code and VASP agreed within 0.05 eV on a centre and 1 point on a share nine times in ten, but another choice of orbitals often changes a share by 10 to 60% of itself, and typically moves a centre by 0.1 eV, or by 0.3 for an early metal's d and 0.7 for a metal's p."}, "notes": ["Our DFT code projects the states on free atoms' orbitals, made orthogonal by Löwdin's method, and our own script averages over energy, so counts and shares are approximate.", "A shell's centre is the mean energy of the middle 80% of its filled states, over all its element's atoms, and its marks are the means around their 10% and 90% points. Its count includes its share of the bonds, so a formally empty shell has one too.", "Energies are from the Fermi level, and states are counted down to −12 eV, or −17 for Ga 4s, Ga 4p, Ge 4s and Ge 4p. A shell may have gaps between its marks, so its centre is a mean and needn't be a level. Weight in a distant band can pull a mark far out, and the centre too.", "Densities of states are of both spins, and are converged to about 5%, except beside narrow peaks and in dips. Those at the Fermi level are averaged over about 0.1 eV, so beside a steep edge they take in its tail.", "The rest of the states lies in shells that aren't named, such as most elements' outer s, or in no orbital, as between the atoms. Most metals' empty p shells aren't projected on, so their neighbours' counts and shares take in part of that weight.", "The remaining notes are on the crystal's structure and ground state.", "r²SCAN puts the magnetic metals Cr, Fe and Co too low in energy beside many of their compounds, so one that has been made can seem unstable, most of all where that element is among its competing phases.", "r²SCAN can give a metal moments that are too large, or that the real one lacks, and can choose the wrong order."], "caution": "The crystal's structure or ground state is in some doubt; see the notes after the results.", "values": {"filled_shells": {"Co 3d": {"electrons_per_atom": 8.0, "centre_eV": -2.08, "lower_mark_eV": -4.0, "upper_mark_eV": -0.9}, "Ga 4s": {"electrons_per_atom": 1.2, "centre_eV": -6.5, "lower_mark_eV": -10.2, "upper_mark_eV": -2.5}, "Ga 4p": {"electrons_per_atom": 2.0, "centre_eV": -4.46, "lower_mark_eV": -10.6, "upper_mark_eV": -1.3}, "Ge 4s": {"electrons_per_atom": 1.4, "centre_eV": -9.11, "lower_mark_eV": -12.0, "upper_mark_eV": -3.8}, "Ge 4p": {"electrons_per_atom": 2.8, "centre_eV": -4.24, "lower_mark_eV": -8.9, "upper_mark_eV": -1.3}}, "states_at_the_fermi_level_per_eV_per_atom": 0.28, "mean_states_per_eV_per_atom_in_ranges_from_the_fermi_level": {"−1.5 to 0 eV": 0.86, "−0.3 to 0 eV": 0.23, "0 to 0.3 eV": 0.51, "0 to 1.5 eV": 0.45}, "shares_at_the_fermi_level_percent": {"Co 3d": 74, "Ge 4p": 13, "Ga 4p": 6, "Ge 4s": 2, "Ga 4s": 2, "the rest": 3}, "states_at_the_fermi_level_per_eV_per_atom_of_its_element": {"Co 3d": 0.53, "Ga 4s": 0.024, "Ga 4p": 0.086, "Ge 4s": 0.017, "Ge 4p": 0.093}}, "structure": {"cell": {"a": 8.827, "b": 7.56, "c": 4.712, "beta": 115.04}, "sites": [["Co", "4e", 0, 0.0688, 0.25], ["Co", "4e", 0, 0.7071, 0.25], ["Ga", "4e", 0, 0.3867, 0.25], ["Ge", "8f", 0.2186, 0.1074, 0.1083]], "relaxed_in": "r²SCAN", "starting_structure": "a calculated one from the Alexandria database"}, "ground_state": {"method": "r²SCAN", "program": "our DFT code", "energy_above_hull_meV_per_atom": 130, "magnetic_order": "antiferromagnetic"}, "notes_on_the_results": {"notes": ["Within 1.5 eV of the Fermi level the density of states, per eV and atom and averaged over about 0.1 eV, is highest (1.62) at −1.20 eV. Within 1.5 eV of the Fermi level it is lowest (0.21) at −0.10 eV.", "The remaining notes are on the crystal's structure and ground state.", "Another structure of this formula, one from Alexandria in space group P-3m1, lies 80 meV per atom below the crystal."]}, "run_times": {"this_property": ["Our DFT code, r²SCAN single point with density of states (20 atoms, 200 k-points, 1,134-point k-mesh for the density of states, spin-polarised): 2.6 min on 16 vCPUs (AMD EPYC)."]}}